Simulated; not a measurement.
{"material": "amorphous Si₄₉Al₁₇B₁₇Mg₁₇ oxide", "nominal_atomic_percent": {"Al": 6.39, "B": 6.39, "Mg": 6.39, "O": 62.41, "Si": 18.42}, "how_its_cells_were_made": "The learned potential PET-MAD-S 1.6 cooled 6 melts of about 99 atoms (starting temperature 3900 to 4300 K) at 110 to 120 K/ps, with its pressure corrected to DFT's, to 45% of their starting temperature, and then to 300 K in a few ps. VASP, in r²SCAN+rVV10 without spin, then relaxed each glass's atoms and volume at 0 K. Springs kept the hot anions from pairing. So fast a quench leaves more disorder than a real glass has, and the composition may really crystallise or unmix.", "cell": "Number 6 of 6. One cell's values scatter about the glass's.", "atoms_in_the_cell": {"Al": 6, "B": 6, "Mg": 7, "O": 63, "Si": 19}, "structure": {"method": "A learned potential's quench, last relaxed in r²SCAN+rVV10 by our DFT code.", "cubic_cell_side_angstrom": 10.773, "positions_angstrom": {"Al": [[7.91, 10.77, 9.05], [1.71, 1.93, 0.01], [7.34, 5.78, 2.95], [10.0, 7.6, 2.41], [8.9, 7.78, 4.95], [7.09, 6.11, 8.13]], "B": [[5.31, 7.64, 6.87], [0.07, 5.75, 0.72], [5.88, 3.52, 8.61], [4.44, 4.64, 6.98], [8.62, 3.97, 6.88], [0.34, 3.36, 6.77]], "Mg": [[4.2, 6.98, 9.67], [2.89, 6.89, 6.6], [4.51, 5.72, 4.04], [7.97, 7.04, 0.06], [2.6, 4.7, 1.07], [0.71, 2.2, 4.27], [1.43, 10.0, 2.23]], "O": [[4.39, 7.55, 7.85], [6.77, 0.71, 5.92], [2.45, 3.29, 9.9], [2.9, 5.3, 2.98], [4.27, 5.45, 0.3], [1.25, 6.04, 0.05], [8.24, 7.32, 8.9], [2.92, 8.82, 2.67], [2.46, 2.55, 1.53], [10.18, 8.72, 4.19], [4.8, 2.86, 2.6], [6.51, 10.67, 10.0], [9.87, 3.82, 6.37], [0.67, 0.27, 3.78], [6.18, 6.34, 9.7], [9.38, 7.22, 6.48], [4.88, 8.33, 5.72], [0.6, 4.26, 3.78], [10.48, 9.18, 1.6], [0.1, 4.46, 1.26], [3.48, 3.79, 7.48], [7.25, 2.17, 3.25], [10.65, 6.61, 8.88], [8.41, 2.27, 0.78], [6.87, 5.59, 1.19], [5.61, 4.66, 7.79], [6.05, 3.73, 9.95], [3.58, 0.5, 2.71], [5.4, 2.65, 5.18], [10.18, 9.05, 8.18], [0.61, 6.64, 2.82], [6.01, 7.08, 3.67], [0.82, 3.95, 7.94], [4.27, 5.48, 5.97], [8.6, 1.62, 8.91], [8.67, 0.18, 2.33], [6.53, 7.07, 6.82], [9.95, 2.44, 2.87], [9.15, 10.68, 10.53], [9.32, 10.77, 5.51], [9.77, 6.58, 0.85], [4.0, 10.13, 9.55], [2.29, 8.21, 10.1], [8.01, 8.63, 1.11], [4.6, 1.36, 0.43], [1.77, 6.31, 5.21], [6.18, 4.64, 3.72], [1.64, 7.88, 7.76], [7.69, 3.2, 6.19], [7.81, 9.87, 7.59], [0.05, 2.02, 10.51], [4.94, 9.62, 1.1], [7.46, 8.99, 5.1], [1.61, 10.37, 8.57], [8.57, 7.04, 3.42], [1.01, 2.44, 6.09], [5.41, 9.69, 3.61], [1.96, 0.09, 0.29], [8.7, 4.63, 2.91], [8.24, 4.82, 7.86], [0.94, 9.81, 6.07], [5.93, 2.33, 7.94], [2.54, 5.79, 8.75]], "Si": [[9.03, 9.83, 1.2], [2.44, 9.86, 9.85], [2.29, 4.12, 8.52], [9.59, 7.52, 8.05], [5.82, 5.16, 0.02], [6.44, 2.23, 6.36], [5.97, 3.05, 3.7], [3.88, 1.81, 1.82], [1.53, 5.73, 3.78], [5.94, 8.46, 4.48], [8.52, 1.79, 2.33], [7.87, 10.33, 6.08], [9.31, 1.63, 10.34], [10.15, 4.1, 2.7], [1.41, 6.92, 9.31], [0.89, 9.31, 7.58], [5.08, 10.67, 10.64], [10.69, 10.12, 4.85], [4.19, 9.74, 2.55]]}}, "density": {"method": "The volume that VASP's r²SCAN+rVV10 gave after the learned potential's quench.", "known_error": "It was 4% from the measured density (root mean square) in 45 oxide glasses and dense films.", "g_per_cm3": 2.57}, "thermal_conductivity": {"method": "Calculated by the harmonic theory of Allen and Feldman, in r²SCAN+rVV10 without spin, by our plane-wave PAW DFT code. That relaxed the cell's atoms again at its volume, to 0.003 eV/Å, and found its force constants by perturbation theory, at 500 eV and Γ. They were interpolated to 4×4×4 wavevectors, with the long-ranged forces of the Born charges. A mode's diffusivity sums its couplings to the others by the heat flux, and we gave that sum's delta function a Gaussian's standard deviation of 1.5 meV, which is four spacings of the lower half of the modes. The modes have Bose–Einstein statistics, and the structure is frozen at every temperature. Anharmonicity, the long free paths of sound waves, any electrons' heat and a film's interfaces are left out.", "known_error": "It usually reads low, and it failed its check on films. For about 55 bulk oxide glasses at room temperature, it gave a median 0.8 of the measured value, and 0.65 to 1.1 for eight in ten. About a quarter of those were measured as diffusivities, which we multiplied by our own heat capacities. For 19 oxide and nitride films the median was 0.8 too, but that range was 0.5 to 1.6, and it predicted the changes between one laboratory's films no better than assuming none. In–Zn and In–Ga–Zn oxides read 0.45 to 0.75, and no oxide of Hf or Zr could be checked. Other temperatures are nearly unchecked, and the cold values can be much lower still, as Si₃N₄'s was at 100 K.", "at_300_k_w_per_m_k": 0.912, "along_x_y_and_z_at_300_k_w_per_m_k": [0.991, 0.857, 0.887], "by_temperature_w_per_m_k": {"100 K": 0.434, "150 K": 0.619, "200 K": 0.75, "250 K": 0.843, "300 K": 0.912, "400 K": 1.0, "500 K": 1.06, "600 K": 1.1}}, "dielectric_response": {"method": "Perturbation theory in r²SCAN+rVV10 by our DFT code, on a shifted 2×2×2 mesh, with the ions' part from the harmonic modes at Γ. One soft mode can dominate that part in a cell.", "known_error": "These weren't themselves checked against measurements. In 356 oxide cells both constants were a median 2% above those of a method in VASP, whose static constant erred by about 25% against measured oxides. That one was 1.6 to 1.8 times too high for five of nine films with much La or Zr, and only 0.4 to 0.6 of the four highest measured constants, those of Nb₂O₅, SrTa₂O₆, LaLuO₃ and a bismuth borate.", "electronic_dielectric_constant": 2.43, "static_dielectric_constant": 6.08, "mean_born_charges_e": {"Al": 2.8, "B": 2.2, "Mg": 2.06, "O": -1.65, "Si": 3.14}}, "run_times": ["r²SCAN+rVV10 relaxation, perturbation theory with a field and Allen–Feldman sums in our DFT code (101 atoms): 463 s on 16 vCPUs (AMD EPYC)."]}